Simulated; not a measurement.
{"formula": "AlP3O9", "space_group": "Cc", "property": "electric field gradients and quadrupole couplings", "method": {"name": "r²SCAN", "program": "dft", "known_error": "In our tests on 74 crystals, 83 quadrupole couplings of various elements lay typically 10% from the measured ones, and within 25% four times in five, though small ones can be far off."}, "notes": ["The gradients are for atoms at rest. Vzz is the tensor's principal value of largest size. A coupling is the size of eQVzz/h, for the isotope's tabulated quadrupole moment Q (Stone, IAEA, INDC(NDS)-0833, 2021). A site's number counts its element's sites in the structure's order.", "The remaining notes are on the crystal's structure and ground state.", "The gap in r²SCAN is typically 20 to 30% too narrow, by our tests."], "caution": "Some of these results are doubtful; see the notes after them.", "structure": {"cell": {"a": 12.892, "b": 18.735, "c": 9.248, "beta": 126.73}, "sites": [["Al", "4a", 0, 0.0795, 0], ["Al", "4a", 0.0022, 0.4117, 0.004], ["Al", "4a", 0.4812, 0.2552, 0.9687], ["P", "4a", 0.1234, 0.196, 0.3023], ["P", "4a", 0.1254, 0.1359, 0.8094], ["P", "4a", 0.1415, 0.4723, 0.8372], ["P", "4a", 0.2259, 0.3509, 0.7123], ["P", "4a", 0.2511, 0.318, 0.2539], ["P", "4a", 0.2647, 0.0157, 0.7721], ["P", "4a", 0.3521, 0.1371, 0.6578], ["P", "4a", 0.3562, 0.1988, 0.1568], ["P", "4a", 0.3694, 0.4686, 0.6824], ["O", "4a", 0.0119, 0.2121, 0.3057], ["O", "4a", 0.0243, 0.1094, 0.8266], ["O", "4a", 0.045, 0.4638, 0.8745], ["O", "4a", 0.0826, 0.171, 0.6379], ["O", "4a", 0.0917, 0.162, 0.1346], ["O", "4a", 0.1198, 0.4694, 0.2133], ["O", "4a", 0.1276, 0.3034, 0.5641], ["O", "4a", 0.1321, 0.3438, 0.0798], ["O", "4a", 0.1523, 0.0234, 0.1179], ["O", "4a", 0.1517, 0.3984, 0.7646], ["O", "4a", 0.213, 0.264, 0.3488], ["O", "4a", 0.2174, 0.1454, 0.467], ["O", "4a", 0.2179, 0.1889, 0.9703], ["O", "4a", 0.2223, 0.0728, 0.8537], ["O", "4a", 0.2699, 0.4048, 0.6249], ["O", "4a", 0.2819, 0.4764, 0.0237], ["O", "4a", 0.3321, 0.0593, 0.7029], ["O", "4a", 0.3347, 0.2731, 0.2146], ["O", "4a", 0.3406, 0.3182, 0.8782], ["O", "4a", 0.3416, 0.3714, 0.3898], ["O", "4a", 0.3652, 0.1879, 0.7912], ["O", "4a", 0.3684, 0.0256, 0.4318], ["O", "4a", 0.383, 0.1433, 0.2895], ["O", "4a", 0.4063, 0.4992, 0.8558], ["O", "4a", 0.4558, 0.2111, 0.1267], ["O", "4a", 0.4583, 0.1373, 0.6376], ["O", "4a", 0.4784, 0.4473, 0.6771]], "relaxed_in": "r²SCAN", "starting_structure": "a measured one from the Crystallography Open Database"}, "values": {"sites": {"Al1": {"Vzz_1e21_V_per_m2": 0.41, "asymmetry": 0.53, "Vzz_axis": "at 22° to its shortest bond (to O)", "isotope": "27Al", "quadrupole_coupling_size_MHz": 1.44, "highest_NQR_line_MHz": 0.411}, "Al2": {"Vzz_1e21_V_per_m2": 1.28, "asymmetry": 0.14, "Vzz_axis": "towards a neighbouring O", "isotope": "27Al", "quadrupole_coupling_size_MHz": 4.55, "highest_NQR_line_MHz": 1.36}, "Al3": {"Vzz_1e21_V_per_m2": -0.51, "asymmetry": 0.51, "Vzz_axis": "towards a neighbouring O", "isotope": "27Al", "quadrupole_coupling_size_MHz": 1.82, "highest_NQR_line_MHz": 0.522}, "P1": {"Vzz_1e21_V_per_m2": -6.84, "asymmetry": 0.64}, "P2": {"Vzz_1e21_V_per_m2": -6.9, "asymmetry": 0.61}, "P3": {"Vzz_1e21_V_per_m2": -6.64, "asymmetry": 0.56}, "P4": {"Vzz_1e21_V_per_m2": -6.57, "asymmetry": 0.88}, "P5": {"Vzz_1e21_V_per_m2": -6.6, "asymmetry": 0.85}, "P6": {"Vzz_1e21_V_per_m2": -6.53, "asymmetry": 0.89}, "P7": {"Vzz_1e21_V_per_m2": -6.44, "asymmetry": 0.59}, "P8": {"Vzz_1e21_V_per_m2": -6.64, "asymmetry": 0.59}, "P9": {"Vzz_1e21_V_per_m2": -6.75, "asymmetry": 0.68}, "O1": {"Vzz_1e21_V_per_m2": 10.2, "asymmetry": 0.11, "isotope": "17O", "quadrupole_coupling_size_MHz": 6.29, "highest_NQR_line_MHz": 1.88}, "O2": {"Vzz_1e21_V_per_m2": 10.4, "asymmetry": 0.09, "isotope": "17O", "quadrupole_coupling_size_MHz": 6.44, "highest_NQR_line_MHz": 1.93}, "O3": {"Vzz_1e21_V_per_m2": 10.2, "asymmetry": 0.06, "isotope": "17O", "quadrupole_coupling_size_MHz": 6.31, "highest_NQR_line_MHz": 1.89}, "O4": {"Vzz_1e21_V_per_m2": 10.5, "asymmetry": 0.26, "isotope": "17O", "quadrupole_coupling_size_MHz": 6.52, "highest_NQR_line_MHz": 1.93}, "O5": {"Vzz_1e21_V_per_m2": 9.95, "asymmetry": 0.25, "isotope": "17O", "quadrupole_coupling_size_MHz": 6.16, "highest_NQR_line_MHz": 1.83}, "O6": {"Vzz_1e21_V_per_m2": 10.5, "asymmetry": 0.06, "isotope": "17O", "quadrupole_coupling_size_MHz": 6.52, "highest_NQR_line_MHz": 1.96}, "O7": {"Vzz_1e21_V_per_m2": 10.4, "asymmetry": 0.11, "isotope": "17O", "quadrupole_coupling_size_MHz": 6.45, "highest_NQR_line_MHz": 1.93}, "O8": {"Vzz_1e21_V_per_m2": 9.97, "asymmetry": 0.21, "isotope": "17O", "quadrupole_coupling_size_MHz": 6.17, "highest_NQR_line_MHz": 1.84}, "O9": {"Vzz_1e21_V_per_m2": 10.5, "asymmetry": 0.07, "isotope": "17O", "quadrupole_coupling_size_MHz": 6.52, "highest_NQR_line_MHz": 1.95}, "O10": {"Vzz_1e21_V_per_m2": 14.9, "asymmetry": 0.21, "isotope": "17O", "quadrupole_coupling_size_MHz": 9.25, "highest_NQR_line_MHz": 2.75}, "O11": {"Vzz_1e21_V_per_m2": 14.8, "asymmetry": 0.25, "isotope": "17O", "quadrupole_coupling_size_MHz": 9.14, "highest_NQR_line_MHz": 2.71}, "O12": {"Vzz_1e21_V_per_m2": 14.8, "asymmetry": 0.28, "isotope": "17O", "quadrupole_coupling_size_MHz": 9.15, "highest_NQR_line_MHz": 2.7}, "O13": {"Vzz_1e21_V_per_m2": 15.0, "asymmetry": 0.31, "isotope": "17O", "quadrupole_coupling_size_MHz": 9.26, "highest_NQR_line_MHz": 2.73}, "O14": {"Vzz_1e21_V_per_m2": 14.7, "asymmetry": 0.23, "isotope": "17O", "quadrupole_coupling_size_MHz": 9.09, "highest_NQR_line_MHz": 2.7}, "O15": {"Vzz_1e21_V_per_m2": 14.6, "asymmetry": 0.25, "isotope": "17O", "quadrupole_coupling_size_MHz": 9.03, "highest_NQR_line_MHz": 2.68}, "O16": {"Vzz_1e21_V_per_m2": 14.5, "asymmetry": 0.38, "isotope": "17O", "quadrupole_coupling_size_MHz": 8.95, "highest_NQR_line_MHz": 2.61}, "O17": {"Vzz_1e21_V_per_m2": 14.9, "asymmetry": 0.28, "isotope": "17O", "quadrupole_coupling_size_MHz": 9.25, "highest_NQR_line_MHz": 2.73}, "O18": {"Vzz_1e21_V_per_m2": 14.6, "asymmetry": 0.24, "isotope": "17O", "quadrupole_coupling_size_MHz": 9.02, "highest_NQR_line_MHz": 2.68}, "O19": {"Vzz_1e21_V_per_m2": 10.1, "asymmetry": 0.17, "isotope": "17O", "quadrupole_coupling_size_MHz": 6.24, "highest_NQR_line_MHz": 1.86}, "O20": {"Vzz_1e21_V_per_m2": 10.5, "asymmetry": 0.19, "isotope": "17O", "quadrupole_coupling_size_MHz": 6.47, "highest_NQR_line_MHz": 1.93}, "O21": {"Vzz_1e21_V_per_m2": 10.0, "asymmetry": 0.05, "isotope": "17O", "quadrupole_coupling_size_MHz": 6.22, "highest_NQR_line_MHz": 1.87}, "O22": {"Vzz_1e21_V_per_m2": 10.1, "asymmetry": 0.18, "isotope": "17O", "quadrupole_coupling_size_MHz": 6.27, "highest_NQR_line_MHz": 1.87}, "O23": {"Vzz_1e21_V_per_m2": 10.4, "asymmetry": 0.06, "isotope": "17O", "quadrupole_coupling_size_MHz": 6.44, "highest_NQR_line_MHz": 1.93}, "O24": {"Vzz_1e21_V_per_m2": 10.0, "asymmetry": 0.3, "isotope": "17O", "quadrupole_coupling_size_MHz": 6.21, "highest_NQR_line_MHz": 1.83}, "O25": {"Vzz_1e21_V_per_m2": 10.1, "asymmetry": 0.07, "isotope": "17O", "quadrupole_coupling_size_MHz": 6.26, "highest_NQR_line_MHz": 1.87}, "O26": {"Vzz_1e21_V_per_m2": 9.97, "asymmetry": 0.06, "isotope": "17O", "quadrupole_coupling_size_MHz": 6.17, "highest_NQR_line_MHz": 1.85}, "O27": {"Vzz_1e21_V_per_m2": 10.1, "asymmetry": 0.07, "isotope": "17O", "quadrupole_coupling_size_MHz": 6.22, "highest_NQR_line_MHz": 1.87}}}, "ground_state": {"method": "r²SCAN", "program": "dft", "energy_above_hull_meV_per_atom": 0, "magnetic_order": "none"}, "notes_on_the_results": {"notes": ["By Löwdin's projections, Al1's p orbital along the axis of Vzz holds 0.40 electrons, and the two across it 0.40 each on average; Al2's p orbital along the axis of Vzz holds 0.40 electrons, and the two across it 0.40 each on average; Al3's p orbital along the axis of Vzz holds 0.40 electrons, and the two across it 0.40 each on average. These counts move charge from anions to cations, so they compare only between sites with like neighbours, and to about 0.03 electron. In our tests an imbalance of under 0.2 electron followed the gradient poorly.", "Where the asymmetry is near 1, Vzz's sign and axis say little."]}, "run_times": {"this_property": ["r²SCAN single point with electric field gradients (78 atoms, 48 k-points): 54 s on 16 vCPUs (AMD EPYC).", "r²SCAN single point (78 atoms, 48 k-points): 86 s on 16 vCPUs (AMD EPYC).", "Together these used 37 vCPU-minutes."]}}